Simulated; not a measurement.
{"formula": "Y5Co2Ir", "space_group": "I4/mcm", "property": "altermagnetism and spin splitting", "method": {"name": "r²SCAN", "program": "dft", "known_error": "Its classing of a given order agreed with a second analysis for all 137 antiferromagnets in our tests, so it is as sure as the calculated order and structure."}, "notes": ["The values leave out spin–orbit coupling.", "The remaining notes are on the crystal's structure and ground state.", "r²SCAN puts the magnetic metals Cr, Fe and Co too low in energy beside many of their compounds, so one that has been made can seem unstable, most of all where that element is among its competing phases.", "r²SCAN can give a metal moments that are too large, or that the real one lacks, and can choose the wrong order."], "caution": "The crystal's structure or ground state is in some doubt; see the notes after the results.", "structure": {"cell": {"a": 7.059, "c": 14.693}, "sites": [["Y", "4c", 0, 0, 0], ["Y", "16l", 0.1785, 0.6785, 0.1446], ["Co", "8h", 0.3919, 0.8919, 0], ["Ir", "4a", 0, 0, 0.25]], "relaxed_in": "r²SCAN", "starting_structure": "a calculated one from the Alexandria database"}, "values": {"is_altermagnet": false, "largest_spin_moment_within_a_sphere_μB": 1.2, "best_other_order_less_best_altermagnet_meV_per_magnetic_atom": -43}, "ground_state": {"method": "r²SCAN", "program": "dft", "energy_above_hull_meV_per_atom": 49, "magnetic_order": "antiferromagnetic"}, "notes_on_the_results": {"notes": ["In the calculated order, spins are parallel out to 2.16 Å, and opposed in half of the Co–Co pairs at 4.06 Å and in all at 5.74 Å. The real crystal's pattern can be another.", "It isn't an altermagnet, since a translation takes one spin's atoms to the other's, which makes the two spins' bands the same at every k-point. Of the orders that were searched, the best altermagnet lies 43 meV per Co higher. That compares the best order of each sort on the structure and k-points of the search's rougher runs, and so leaves out what each gains by relaxing.", "The remaining notes are on the crystal's structure and ground state.", "In its magnetic order, a distortion strains the crystal by up to 0.6%, which is averaged out in the structure that is given."]}}